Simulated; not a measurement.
{"formula": "NbFeNiGa", "space_group": "I-4m2", "property": "magnetic ground state among collinear orders", "method": {"name": "r²SCAN", "program": "dft", "known_error": "On metals of V to Ni other than oxides and halides in our tests, it told rightly whether a magnet has a net moment or is an antiferromagnet in 82 of 96, made strong magnets' net moments 14% too large on average, and gave moments to 13 of 22 that have no magnetic order. Its competing phases and elements may have used any of our builds. Put on one zero, their energies agreed within 0.13 meV per atom in nine of ten, but about one magnetic run in fifty ended in another state."}, "notes": ["The moments are spins alone, and a site's is that within a sphere whose radius is about 0.4 of its atom's shortest bond.", "r²SCAN puts the magnetic metals Cr, Fe and Co too low in energy beside many of their compounds, so one that has been made can seem unstable, most of all where that element is among its competing phases.", "Plain r²SCAN's moments in the antiferromagnetic metals that we tested were about right where the measured ones are large, but 1 to 2 μB too high where those are about 2 μB or less. Plain r²SCAN also gives moments, small or large, to many metals that have no magnetic order."], "caution": "Some of these results are doubtful; see the notes after them.", "values": {"magnetic_order": "antiferromagnetic", "kind_of_order_is_decided_in_this_method": true, "net_moment_μB_per_formula_unit": 0.0, "site_moments_μB": {"Fe": [2.02, -2.02], "Ni": [0.12, -0.12]}, "list_of_orders": [{"order": "the ground state's order (spins opposed in 2/3 of the Fe–Fe pairs at 4.21 Å)", "energy_meV_per_magnetic_atom": -22}, {"order": "parallel spins (1.5 μB on Fe and 0.6 μB on Ni)", "energy_meV_per_magnetic_atom": 0}, {"order": "spins opposed in half of the Fe–Ni pairs at 2.98 Å and half of the Fe–Fe pairs at 4.21 Å (0.2 μB on Ni)", "energy_meV_per_magnetic_atom": 58}]}, "structure": {"cell": {"a": 4.211, "c": 5.999}, "sites": [["Nb", "2a", 0, 0, 0], ["Fe", "2c", 0, 0.5, 0.25], ["Ni", "2d", 0, 0.5, 0.75], ["Ga", "2b", 0, 0, 0.5]], "relaxed_in": "r²SCAN", "starting_structure": "a calculated one from the Alexandria database"}, "ground_state": {"method": "r²SCAN", "program": "dft", "energy_above_hull_meV_per_atom": 85}, "notes_on_the_results": {"notes": ["By their coarse meshes of k-points, the list's energies can be several meV off.", "The crystal's relaxation moved far from the starting structure.", "The crystal's structure is within 0.1 Å of space group F-43m.", "Spins are parallel out to 4.21 Å, and opposed in all of the Fe–Fe pairs at 4.23 Å and in none at 5.96 Å. The spins form alternating (001) layers, 3.0 Å apart.", "This is the lowest state found from 18 collinear starts. The list's distances and energies, per Fe, are from rougher runs with fewer k-points, on the structure relaxed from parallel spins. With the two compared states relaxed and with the full k-points, this state lies 26 meV per Fe below parallel spins. The list leaves out the state without moments, which lies at +516."]}}